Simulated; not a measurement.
{"formula": "Cu2HgSnSe3S", "space_group": "Cm", "property": "point defect", "of": {"defect": "Sn vacancy"}, "method": {"name": "r²SCAN supercell at one k-point, searched from several starting structures in PBEsol, corrected for its size, and set against HSE06's band edges", "program": "VASP 6.6.1, with our DFT code for the band edges and the permittivity, and pydefect 0.10.1 for the correction", "known_error": "This sort of defect wasn't checked systematically, but donors' levels deeper than 0.1 eV were 0.4 eV from measured ones on average, and anion vacancies' 0.6 eV; formation energies were 0.5 eV off for Schottky and Frenkel pairs, nearly all in halides, and a like calculation of neutral oxygen vacancies was 0.8 eV off; those tests had no host whose gap r²SCAN closes."}, "notes": ["Charges from +2 to −4 were calculated, in a supercell of 48 atoms whose images lie 10.8 Å apart. There, at one mean-value k-point, away from Γ, VASP relaxed 42 defect structures with PBEsol, and then, with r²SCAN, the best at each charge that the defect held. A relaxation stops, often at its first step in the second functional, once it is predicted to gain under 4 meV more in the first or 8 meV in the second, and that gain is counted. One that runs out of steps may have up to 50 meV left. The size correction (after Kumagai and Oba) uses a static permittivity of 16.1 to 18.6 by axis, from our DFT code's perturbation theory with r²SCAN. That functional gives this crystal next to no gap, so the permittivity is a rough one, from a coarse k-mesh that avoids the points of high symmetry.", "The remaining notes are on the crystal's structure and ground state.", "r²SCAN puts Cu's and Ag's filled d levels too high, so such a compound's gap is typically 0.6 to 1.1 eV too narrow, and can close."], "caution": "Some of these results are doubtful; see the notes after them.", "values": {"host_band_gap_eV": 0.41, "stable_charges": [2, 1, 0], "further_charges_may_be_stable": true, "transition_levels": [{"charges": "+2/+1", "above_valence_band_eV": 0.29, "below_conduction_band_eV": 0.12}, {"charges": "+1/0", "above_valence_band_eV": null, "below_conduction_band_eV": null}], "formation_energy_with_fermi_level_at_valence_band_top_eV": {"+2": 1.98, "+1": 2.27, "0": null}, "formation_energy_with_fermi_level_in_mid_gap_eV": 2.39, "growth_for_these_energies": {"favours_the_defect": "most", "chemical_potentials_from_elements_at_0_K_eV": {"Sn": -0.54}, "in_equilibrium_with": ["the phases into which the crystal would decompose, in its place", "solid SnSe from the Materials Project", "solid SnSe₂ from the Materials Project"]}, "opposite_growth": {"chemical_potentials_from_elements_at_0_K_eV": {"Sn": -0.39}, "in_equilibrium_with": ["the phases into which the crystal would decompose, in its place", "elemental Hg", "solid HgSe from the Materials Project", "solid SnSe from the Materials Project"], "adds_to_formation_energy_eV": 0.15}, "unpaired_electrons": {"+2": 0, "+1": 1}}, "structure": {"cell": {"a": 8.185, "b": 8.199, "c": 6.979, "beta": 125.59}, "sites": [["Cu", "4b", 0, 0.2354, 0], ["Hg", "2a", 0.4898, 0, 0.4815], ["Sn", "2a", 0.9987, 0, 0.4839], ["Se", "2a", 0.611, 0, 0.1987], ["Se", "4b", 0.1371, 0.2431, 0.7715], ["S", "2a", 0.0982, 0, 0.2107]], "relaxed_in": "r²SCAN", "starting_structure": "a calculated one from the Open Quantum Materials Database"}, "ground_state": {"method": "r²SCAN", "program": "our DFT code", "energy_above_hull_meV_per_atom": 11, "magnetic_order": "none"}, "notes_on_the_results": {"notes": ["Aligned by the mean electrostatic potential, HSE06's valence-band top lies 0.53 eV below r²SCAN's, and its conduction-band bottom 0.12 eV below r²SCAN's, whose gap is 0.00 eV with the supercell's settings. Since its bands meet or nearly do, r²SCAN's edges needn't be the same states as HSE06's, so whatever rests on them is rough. Spin–orbit coupling is left out, and may narrow that gap by up to a few tenths of an eV. Unless it is said below, a deep level stays put while those edges move, so its depth changes by that edge's shift.", "The level (+1/0) isn't given: a further electron may well be held like the one before it, but this method can't show how deeply. It isn't known whether the defect can turn negative. It isn't clear whether one of its orbitals shifts with a band edge from r²SCAN to HSE06, which leaves its deepest level unsettled.", "At a charge of +1, with one unpaired electron and 66% of the atoms' spin on one S, two Se and two Cu, one Se atom nearby moves 2.8 Å, into the empty site, and then has 2 Se at 2.49 Å and 1 S at 2.63 Å. At a charge of +2, one Se atom nearby moves 2.6 Å, into the empty site, and then has 2 Se at 2.46 Å and 1 S at 2.52 Å.", "These energies put the crystal 11 meV per atom above its competing phases of other formulas, which is within the functional's error, so it is taken as level with them, which narrows the chemical potentials' range or fixes them.", "At a charge of −2 or above, the vacancy's holes can bond the anions around it in many ways. So further starting structures brought those anions together, or moved one towards the empty site. The most promising new structures, if any, were also relaxed in r²SCAN, and count where it finds them clearly lower. A still lower one isn't ruled out. That near the valence-band top, and at so high a charge, (+2/+1) may not lie in the gap at all, given the error of the correction for the cell's size. Not every starting structure settled in the search for a distortion that traps an electron at a charge of +2, so a lower state at a charge of +1 may have been missed.", "These further numbers aren't settled. By r²SCAN's own states, at +2, +1, 0, −1, −2, −3 and −4, (+1/0) lies 0.26 eV inside the conduction band. At a charge of +1 the search for a trapped electron found one that is bound by 0.36 eV, but its level reached the gap's other edge, where this method can't follow it.", "These numbers aren't settled, and are only for information. With the Fermi level at the valence-band top, the formation energy came out at 2.67 eV or less at a charge of 0, 3.41 eV at −1, 3.82 eV at −2 and 4.82 eV at −3. A bound isn't a run's energy, but that of the next charge with a weakly bound carrier added.", "With the Fermi level at the valence-band top, the formation energy is 5.62 eV at a charge of −4. By these runs that charge is never stable, and in a larger cell the defect may not keep it.", "The level (+2/+1) lies inside r²SCAN's own valence band, and would leave the gap if it moved with that edge to HSE06's. At a charge of +1 and +2 it has in effect become Se on Sn's site beside a vacancy of Se. No barrier to that change was calculated, so a plain vacancy may persist, with other levels. Only the nearest neighbours are listed, so longer bonds may be left out."]}, "run_times": {"this_property": ["Our DFT code, r²SCAN single point (8 atoms, 60 k-points): 9 s on 4 vCPUs (Intel Xeon 6975P-C).", "Our DFT code, HSE06 single point with band energies, 2 runs (8 atoms, 75 k-points): 86 s (bands at 5 k-points) and 2.2 min (bands at 3 k-points) on 16 vCPUs (AMD EPYC).", "Our DFT code, HSE06 single point (8 atoms, 75 k-points): 80 s on 16 vCPUs (AMD EPYC).", "Our DFT code, r²SCAN single point with band energies (8 atoms, 100 k-points, bands at 4 k-points): 17 s on 4 vCPUs (Intel Xeon 6975P-C).", "Our DFT code, r²SCAN DFPT permittivity and Born charges with their ground state (8 atoms, 45 k-points): 6.6 min on 4 vCPUs (AMD EPYC 9R45).", "Our DFT code, r²SCAN DFPT Γ-point phonons with their ground state (8 atoms, 45 k-points): 35 min on 4 vCPUs (AMD EPYC 9R45).", "pydefect, finite-size charge corrections, 46 runs: 2 to 4 s each on 4 vCPUs, summing to 1.9 min.", "Its runs, timed or not, include those on the perfect crystal, and any on an element, but not those behind its hull of competing phases."]}}